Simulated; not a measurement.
{"formula": "KBaYB6O12", "space_group": "R3", "property": "relaxed structure and formation energy", "method": {"name": "r²SCAN", "program": "dft", "known_error": "On oxides and halides in our tests, it missed measured formation enthalpies by 0.07 eV per atom and volumes by 1% on average. Its competing phases and elements may have used any of our builds. Put on one zero, their energies agreed within 0.13 meV per atom in nine of ten, but about one magnetic run in fifty ended in another state."}, "notes": ["A learned potential took the relaxation's first steps, and DFT finished it. No distortion of lower symmetry was looked for, except any that an order of spins or orbitals brings, so the crystal may be unstable against one.", "The hull is built from a list of measured and predicted phases of these elements, in the same method. Most of those were relaxed by a learned potential and then loosely by DFT, which in a few left the potential's cell as it was.", "In our tests the cohesive energies of 22 transition metals missed by 0.4 eV per atom on average, and a compound carries its elements' errors in proportion.", "A label such as B1 counts that element's sites, in the structure's order.", "Our list of phases has no other structure of this formula, so none was compared.", "The relaxed crystal is itself among the listed phases, one from the Materials Project.", "The gap in r²SCAN is typically 20 to 30% too narrow, by our tests."], "structure": {"cell": {"a": 7.197, "c": 17.538}, "sites": [["K", "3a", 0, 0, -0.0031], ["Ba", "3a", 0, 0, 0.4191], ["Y", "3a", 0, 0, 0.2084], ["B", "9b", 0.0445, 0.2159, 0.7957], ["B", "9b", 0.1689, 0.7205, 0.2936], ["O", "9b", 0.0139, 0.7695, 0.2931], ["O", "9b", 0.0525, 0.2122, 0.6269], ["O", "9b", 0.0799, 0.4149, 0.798], ["O", "9b", 0.1667, 0.7095, 0.4613]], "relaxed_in": "r²SCAN", "before_relaxation": {"source": "a calculated one from the Materials Project", "space_group": "R3", "cell": {"a": 7.243, "c": 17.939}, "sites": [["K", "3a", 0, 0, 0], ["Ba", "3a", 0, 0, 0.4192], ["Y", "3a", 0, 0, 0.2099], ["B", "9b", 0.0492, 0.2175, 0.7955], ["B", "9b", 0.1652, 0.7157, 0.2937], ["O", "9b", 0.0092, 0.7629, 0.2922], ["O", "9b", 0.0482, 0.2113, 0.6274], ["O", "9b", 0.0861, 0.4165, 0.7984], ["O", "9b", 0.1692, 0.7139, 0.4607]]}}, "values": {"formation_energy_eV_per_atom": -2.872, "energy_above_hull_meV_per_atom": 17, "cohesive_energy_eV_per_atom": 6.6, "band_gap_eV": 5.92, "gap_is_direct": false, "least_direct_gap_eV": 5.99, "density_g_per_cm3": 3.31, "volume_Å3_per_atom": 12.49, "magnetic_order": "none", "dimensions_of_bonding": 3, "is_polar": true, "nearest_neighbours_Å": {"B–O": 1.32, "Y–O": 2.26, "Ba–O": 2.79, "K–O": 2.93}, "neighbours": {"K": "9 O (3 at 2.93, 3 at 2.95 and 3 at 2.98 Å)", "Ba": "9 O (3 at 2.79, 3 at 2.84 and 3 at 2.98 Å)", "Y": "6 O (3 at 2.26 and 3 at 2.27 Å) [YO₆ octahedron, angles 82 to 97°]", "B1 and B2": "3 O at 1.32 to 1.40 Å", "O1 and O3": "1 B at 1.32 to 1.33 Å, 1 Y at 2.26 to 2.27 Å, 1 Ba at 2.79 to 2.84 Å and 1 K at 2.95 to 2.98 Å", "O2": "2 B at 1.40 Å (123° apart) and 1 K at 2.93 Å", "O4": "2 B at 1.40 Å (123° apart) and 1 Ba at 2.98 Å"}, "shortest_distances_of_other_pairs_Å": {"Ba–B": 3.31, "Ba–Y": 3.69, "K–Y": 3.71}, "lowest_mixture_of_other_formulas": [{"formula": "KBaB5O9", "space_group": "P2_1/c", "share_of_atoms": 0.762, "formation_energy_eV_per_atom": -2.737, "structure_is_from": "the Materials Project"}, {"formula": "YBO3", "space_group": "Cmcm", "share_of_atoms": 0.238, "formation_energy_eV_per_atom": -3.377, "structure_is_from": "the Materials Project"}], "energy_above_that_mixture_meV_per_atom": 17}, "notes_on_the_results": {"notes": ["Through its 9 O, Ba shares a face with 1 Y, edges with 3 B, and corners with 3 Y and 6 B. Through its 6 O, Y shares a face with 1 Ba, and corners with 3 Ba and 6 B. Through its 3 O, B1 shares an edge with 1 Ba, and corners with 1 Ba, 1 Y and 2 B (B–O–B 123°). Through its 3 O, B2 shares corners with 1 Ba, 1 Y and 2 B (B–O–B 123°). That count leaves out K.", "The formation energy is relative to bcc K, bcc Ba, hcp Y (ferromagnetic in r²SCAN, unlike the real metal; the moments lower that metal by about 40 meV per Y atom), α-rhombohedral B and O₂ molecules.", "No moments survive from a start with parallel spins.", "The band gap is indirect, from a point near k = (0.56, −0.44, 0.33) to Γ. The least direct gap lies at Γ. Here k is in the reciprocal axes of the conventional cell."]}, "run_times": {"relaxation_and_ground_state": ["The learned potential PET-MAD, first guess at the structure, which DFT may not use (21 atoms): 20 s on 4 vCPUs (AMD EPYC).", "r²SCAN single point (21 atoms, 50 k-points, spin-polarised): 26 s on 4 vCPUs (Intel Xeon Platinum 8488C).", "r²SCAN single point (21 atoms, 162 k-points): 11 s on 16 vCPUs (AMD EPYC).", "r²SCAN relaxation (21 atoms, 50 k-points, 5 steps): 18 s on 4 vCPUs (Intel Xeon 6975P-C).", "r²SCAN single point with band energies, 2 runs (21 atoms, 50 k-points): 12 s (bands at 11 k-points) and 13 s (bands at 41 k-points) on 4 vCPUs.", "Together these used 8.9 vCPU-minutes."]}}